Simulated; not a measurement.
{"formula": "BaTi5O11", "space_group": "P2_1/c", "property": "point defect", "of": {"defect": "La on Ba's site"}, "method": {"name": "r²SCAN supercell at one k-point, searched from several starting structures in PBEsol, relaxed in VASP, given its energies by single points in our DFT code, corrected for its size, and set against HSE06's band edges, with VASP's changes of energy in a larger supercell of 272 atoms", "program": "VASP 6.6.1 for the supercells' structures, with our DFT code for their energies, our DFT code for the band edges and the permittivity, and pydefect 0.10.1 for the correction", "known_error": "Twenty donors' levels were 0.15 eV from measured ones on average, but the seven deeper than 0.1 eV were 0.4 off and the worst 1.4; formation energies were 0.5 eV off for Schottky and Frenkel pairs, nearly all in halides, and a like calculation of neutral oxygen vacancies was 0.8 eV off; those tests had no larger supercell. All those tests but the oxygen vacancies' had VASP's energies for the supercells, and not our DFT code's. The cells weren't relaxed again in our DFT code, which would usually change the energies only slightly."}, "notes": ["Charges from +1 to −1 were calculated, in a supercell of 136 atoms whose images lie 9.9 Å apart. There, at one mean-value k-point, away from Γ, VASP relaxed 23 defect structures with PBEsol, and then, with r²SCAN, the best at each charge that the defect held. A relaxation stops, often at its first step in the second functional, once it is predicted to gain under 4 meV more in the first or 8 meV in the second, and that gain is counted. One that runs out of steps may have up to 50 meV left. The size correction (after Kumagai and Oba) uses a static permittivity of 41 to 60 by axis.", "Only the nearest neighbours are listed, so longer bonds may be left out. In such a compound of Ti, HSE06's gap may be too wide as well as too narrow, and the levels' depths err with it. The edges' error also passes into the formation energies of charged states, and of those with a shallow or localised carrier.", "The remaining notes are on the crystal's structure and ground state.", "In a wide-gap oxide of Ti, V, Nb, Ta, Mo or W, the gap in r²SCAN is typically 0 to 15% below the measured edge of absorption, by our tests."], "caution": "Some of these results are doubtful; see the notes after them.", "structure": {"cell": {"a": 7.545, "b": 14.091, "c": 9.939, "beta": 130.28}, "sites": [["Ba", "4e", 0.0344, 0.0823, 0.2346], ["Ti", "4e", 0.0239, 0.661, 0.6559], ["Ti", "4e", 0.2395, 0.1758, 0.6894], ["Ti", "4e", 0.295, 0.6611, 0.0512], ["Ti", "4e", 0.4764, 0.5095, 0.7314], ["Ti", "4e", 0.4906, 0.1743, 0.07], ["O", "4e", 0.0195, 0.6037, 0.84], ["O", "4e", 0.0123, 0.7477, 0.0063], ["O", "4e", 0.2114, 0.5716, 0.6713], ["O", "4e", 0.2346, 0.2394, 0.8709], ["O", "4e", 0.2474, 0.0871, 0.0254], ["O", "4e", 0.2666, 0.7412, 0.8749], ["O", "4e", 0.2809, 0.0833, 0.5835], ["O", "4e", 0.2991, 0.5909, 0.2281], ["O", "4e", 0.4799, 0.2412, 0.2428], ["O", "4e", 0.4988, 0.0979, 0.9119], ["O", "4e", 0.5063, 0.5745, 0.1065]], "relaxed_in": "r²SCAN", "starting_structure": "a measured one from the Crystallography Open Database"}, "values": {"host_band_gap_eV": 4.29, "stable_charges": [1], "further_charges_may_be_stable": true, "transition_levels": [], "formation_energy_with_fermi_level_at_valence_band_top_eV": {"+1": -3.35}, "formation_energy_with_fermi_level_in_mid_gap_eV": -1.2, "growth_for_these_energies": {"favours_the_defect": "most", "chemical_potentials_from_elements_at_0_K_eV": {"La": -4.45, "Ba": -3.65}, "in_equilibrium_with": ["solid TiO₂ from the Materials Project", "solid Ba₂Ti₉O₂₀ from the Materials Project", "solid Ba₃Ti₂₀O₄₀ from the Materials Project", "solid La₂Ti₄O₁₁ (structure by analogy)"]}}, "ground_state": {"method": "r²SCAN", "program": "our DFT code", "energy_above_hull_meV_per_atom": 1, "magnetic_order": "none"}, "notes_on_the_results": {"notes": ["Aligned by the mean electrostatic potential, HSE06's valence-band top lies 0.66 eV below r²SCAN's, and its conduction-band bottom 0.51 eV above r²SCAN's, whose gap is 3.12 eV with the supercell's settings. Unless it is said below, a deep level stays put while those edges move, so its depth changes by that edge's shift.", "The formation energies and levels are from single points in our DFT code with r²SCAN, at the same k-point, on the structures that VASP relaxed: the perfect cell's and the defect's at a charge of +1, and also as the trapped electron distorts it. The elements' energies are our DFT code's too, as the chemical potentials are. The structures, the spins, the orbitals that decide which states count, the changes in the larger supercell and the relaxation that follows a capture are VASP's. So are r²SCAN's own gap and band edges above, and the energy by which the perfect crystal traps a carrier, which therefore compares only roughly with the energies here.", "With r²SCAN, VASP also relaxed the states that are stable or nearly so in a larger supercell, of 272 atoms whose images lie 15.3 Å apart, and corrected them likewise. That changed their energies by 0.00 eV at +1 and 0.00 eV at 0 with the electron trapped. The results include those changes, while the structures, the relaxation that follows a capture and any other state's energy are the first cell's. Counting from the valence-band top, the first cell alone gave (+1/0) at 3.90 eV. Not all of that is settled.", "It isn't known whether the defect can turn negative.", "At a charge of +1, it has 7 O at 2.29 to 3.26 Å, where Ba had 11 O at 2.67 to 3.24 Å (of which 4 O are now 3.32 to 3.62 Å away), and lies 0.5 Å off the site. At a charge of 0 the defect has the localised electron. It is shared by two Ti, which close from 2.98 to 2.83 Å and hold 45% and 24% of its orbital.", "These energies put the crystal 1 meV per atom above its competing phases of other formulas, which is within the functional's error, so it is taken as level with them, which narrows the chemical potentials' range or fixes them.", "The following capture's numbers are only for information, and aren't settled, since the energy of one of its two charges isn't. At a charge of 0 the defect can capture a hole from the valence-band top, which frees 3.90 eV. The atoms then move, by 1.4 amu^½ Å in mass-weighted distance, and give 0.65 eV to phonons, so the emission peaks at 3.26 eV. Of that relaxation, 0.24 eV is the correction for the cell's size, mostly for the ions' polarisation beyond it. The motion and its forces are only those within the cell. By the forces that set off that motion, the phonons' mean energy is 79 meV, and so the Huang–Rhys factor is 8.1. That makes the band 0.53 eV wide at half its height in the cold, and 0.56 eV at 300 K. The two states' parabolas cross 4.1 eV up, which is the classical barrier to capture without light. Any error in HSE06's gap passes into these energies.", "Where La has a partly filled d or f shell, its levels are less sure, since r²SCAN misplaces such a shell. At a charge of −1 the extra electrons spread widely from each of the search's usual starting structures that settled in PBEsol, whose conduction band lies too low. So four distorted starting structures were relaxed again at a k-point where that band lies 0.13 eV higher. None gave a settled structure with those electrons localised in the gap. A DX centre isn't ruled out.", "An electron traps itself beside it by 0.41 eV, and in the perfect crystal by 0.36 eV, both by VASP, so the defect hardly binds it, and the energy and levels at a charge of 0 aren't counted.", "These numbers aren't settled, and are only for information. With the Fermi level at the valence-band top, the formation energy came out at 0.56 eV at a charge of 0. A localised carrier's energy is from an orbital of the distorted cell without it, and moves with its band edge from r²SCAN to HSE06. Counted from the valence-band top, the runs put the level (+1/0) at 3.90 eV.", "O₂ is taken as no richer than at 1000 K and 1 bar, and all else is at 0 K. With the Fermi level less than 3.35 eV above the valence-band top its energy is below zero, so it would form until it had pushed the Fermi level back."]}, "run_times": {"this_property": ["Our DFT code, r²SCAN single point, 4 runs: from 27 s (68 atoms, 12 k-points) to 3.2 min (136 atoms, 1 k-point, charged cell) on 4 vCPUs (Intel Xeon), summing to 7.8 min.", "Our DFT code, HSE06 single point with band energies (68 atoms, 8 k-points, bands at 4 k-points): 9.8 min on 32 vCPUs (Intel Xeon).", "Our DFT code, r²SCAN single point with band energies, 2 runs (68 atoms, 24 k-points): 56 s (bands at 4 k-points) and 91 s (bands at 12 k-points) on 4 vCPUs.", "Our DFT code, r²SCAN DFPT Γ-point phonons, permittivity and Born charges with their ground state (68 atoms, 12 k-points, further k-points of its own for the field's response): 8.8 min on 16 vCPUs (AMD EPYC).", "pydefect, finite-size charge corrections, 31 runs: 2 to 11 s each on 4 vCPUs (AMD EPYC), summing to 1.7 min.", "Its runs, timed or not, include those on the perfect crystal, and any on an element, but not those behind its hull of competing phases."]}}